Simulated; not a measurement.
{"formula": "C", "space_group": "Fd-3m", "property": "point defect", "of": {"defect": "interstitial H"}, "method": {"name": "r²SCAN supercell at one k-point, searched from several starting structures in PBEsol, corrected for its size, and set against HSE06's band edges, with the energies of the states that are stable or nearly so from a larger supercell of 280 atoms", "program": "VASP 6.6.1, with our DFT code for the band edges and the permittivity, and pydefect 0.10.1 for the correction", "known_error": "This sort of defect wasn't checked systematically, but donors' levels deeper than 0.1 eV were 0.4 eV from measured ones on average, and anion vacancies' 0.6 eV; formation energies were 0.5 eV off for Schottky and Frenkel pairs, nearly all in halides, and a like calculation of neutral oxygen vacancies was 0.8 eV off; those tests had no larger supercell."}, "notes": ["Charges from +1 to −1 were calculated, in a supercell of 128 atoms whose images lie 10.1 Å apart. There, at one mean-value k-point, away from Γ, VASP relaxed nine defect structures with PBEsol, and then, with r²SCAN, the best at each charge that the defect held. A relaxation stops, often at its first step in the second functional, once it is predicted to gain under 4 meV more in the first or 8 meV in the second, and that gain is counted. One that runs out of steps may have up to 50 meV left. The size correction (after Kumagai and Oba) uses a static permittivity of 5.8.", "H₂ is taken as no richer than at 1000 K and 1 bar, and all else is at 0 K.", "The remaining notes are on the crystal's structure and ground state.", "A real form can lie above another if it is made at high pressure or temperature. DFT can also misrank two forms, as r²SCAN puts rutile above anatase, and hcp Co above bcc.", "The gap in r²SCAN is typically 20 to 30% too narrow, by our tests."], "caution": "Some of these results are doubtful; see the notes after them.", "structure": {"origin_choice": 2, "cell": {"a": 3.56}, "sites": [["C", "8a", 0.125, 0.125, 0.125]], "relaxed_in": "r²SCAN", "starting_structure": "a measured one from the Crystallography Open Database"}, "values": {"host_band_gap_eV": 5.3, "stable_charges": [1, 0, -1], "transition_levels": [{"charges": "+1/0", "above_valence_band_eV": 1.54, "below_conduction_band_eV": 3.76}, {"charges": "0/-1", "above_valence_band_eV": 3.94, "below_conduction_band_eV": 1.36}], "formation_energy_with_fermi_level_at_valence_band_top_eV": {"+1": 4.12, "0": 5.66, "-1": 9.61}, "formation_energy_with_fermi_level_in_mid_gap_eV": 5.66, "growth_for_these_energies": {"favours_the_defect": "most", "chemical_potentials_from_elements_at_0_K_eV": {"H": -0.71}, "in_equilibrium_with": ["H₂ gas at 1000 K and 1 bar"]}, "unpaired_electrons": {"+1": 0, "0": 1, "-1": 0}, "capture_of_a_carrier": {"charge_before": 1, "captures": "electron", "zero_phonon_line_eV": 3.76, "relaxation_energy_eV": 2.1, "mean_phonon_energy_meV": 104, "huang_rhys_factor": 20.2, "classical_barrier_to_nonradiative_capture_eV": 0.33, "emission_peak_if_radiative_eV": 1.66, "emission_width_at_300_K_eV": 1.12}}, "ground_state": {"method": "r²SCAN", "program": "our DFT code", "energy_above_hull_meV_per_atom": 113, "magnetic_order": "none"}, "notes_on_the_results": {"notes": ["Aligned by the mean electrostatic potential, HSE06's valence-band top lies 0.60 eV below r²SCAN's, and its conduction-band bottom 0.38 eV above r²SCAN's, whose gap is 4.32 eV with the supercell's settings. Unless it is said below, a deep level stays put while those edges move, so its depth changes by that edge's shift.", "With r²SCAN, VASP also relaxed the states that are stable or nearly so in a larger supercell, of 280 atoms whose images lie 12.8 Å apart, and corrected them likewise. That changed their energies by −0.11 eV at +1, −0.07 eV at 0 and −0.12 eV at −1. The results include those changes, while the structures, the relaxation that follows a capture and any other state's energy are the first cell's. Counting from the valence-band top, the first cell alone gave (+1/0) at 1.50 eV; (0/−1) at 3.99 eV.", "At a charge of +1, it has 2 C at 1.19 Å. At a charge of 0, with one unpaired electron and 69% of the atoms' spin on two C, it has 2 C at 1.13 Å. At a charge of −1, it has 2 C at 1.16 Å.", "At a charge of +1 the defect can capture an electron from the conduction-band bottom, which frees 3.76 eV. The atoms then move, by 1.3 amu^½ Å in mass-weighted distance, and give 2.10 eV to phonons, so the emission peaks at 1.66 eV. By the forces that set off that motion, the phonons' mean energy is 104 meV, and so the Huang–Rhys factor is 20. That makes the band 1.10 eV wide at half its height in the cold, and 1.12 eV at 300 K. The two states' parabolas cross 0.33 eV up, which is the classical barrier to capture without light. Any error in HSE06's gap passes into these energies. Stiff modes rule the phonons' mean energy, so the Huang–Rhys factor is a lower bound. In our tests in GaN, this method's emission peaks were 0.15 to 0.9 eV too low.", "In r²SCAN the lowest state at a charge of −1 came from the proton's own structure, and lies 1.39 eV below the best from the other starting structures. From +1 to that state the H stays bonded to C, and the highest filled orbital then has its largest share, 33%, on one C.", "H is bonded at −1 as it is at +1, so it isn't a hydride there, and the two electrons are on the host.", "Only the nearest neighbours are listed, so longer bonds may be left out. HSE06 often makes so wide a gap too narrow, by a few tenths of an eV or, in the widest, by over 2 eV, so levels may lie further from one edge or both than is given, and one just inside the true gap may be missed. The edges' error also passes into the formation energies of charged states, and of those with a shallow or localised carrier.", "The remaining notes are on the crystal's structure and ground state.", "Another structure of this formula, a measured one (COD 1200018) in space group R-3m, whose strongest bonds, judged by their lengths, form layers, lies 113 meV per atom below the crystal."]}, "run_times": {"this_property": ["Our DFT code, r²SCAN single point (2 atoms, 9×9×9 k-mesh): 3 s on 4 vCPUs (AMD EPYC).", "Our DFT code, HSE06 single point with band energies (2 atoms, 432 k-points, bands at 2 k-points): 3 s on 16 vCPUs (Intel Xeon).", "Our DFT code, r²SCAN single point with band energies (2 atoms, 12×12×12 k-mesh, bands at 4 k-points): 2 s on 4 vCPUs (AMD EPYC).", "Our DFT code, r²SCAN DFPT Γ-point phonons, permittivity and Born charges with their ground state (2 atoms, 9×9×9 k-mesh, 9×9×9 k-mesh for the density and further k-points of its own for the field's response): 4 s on 4 vCPUs (AMD EPYC).", "pydefect, finite-size charge corrections, 13 runs: 2 to 3 s each on 4 vCPUs, summing to 31 s.", "Its runs, timed or not, include those on the perfect crystal, and any on an element, but not those behind its hull of competing phases."]}}